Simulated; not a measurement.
{"formula": "Ce4O3N", "space_group": "Pm-3m", "property": "relaxed structure and formation energy", "method": {"name": "r²SCAN", "program": "dft", "known_error": "On oxides and halides in our tests, it missed measured formation enthalpies by 0.07 eV per atom and volumes by 1% on average. Its competing phases and elements may have used any of our builds. Put on one zero, their energies agreed within 0.13 meV per atom in nine of ten, but about one magnetic run in fifty ended in another state."}, "notes": ["A learned potential took the relaxation's first steps, and DFT finished it. No distortion of lower symmetry was looked for, except any that an order of spins or orbitals brings, so the crystal may be unstable against one.", "The hull is built from a list of measured and predicted phases of these elements, in the same method. Most of those were relaxed by a learned potential and then loosely by DFT, which in a few left the potential's cell as it was.", "The states at the Fermi level are averaged over about 0.1 eV.", "A label such as Ce1 counts that element's sites, in the structure's order.", "The formation energy is relative to fcc Ce, O₂ molecules and N₂ molecules.", "Our list of phases has no other structure of this formula, so none was compared.", "r²SCAN leaves the 4f electron of trivalent Ce at the Fermi level, which can make an insulator a metal. A partly filled 4f shell has several states in r²SCAN, and a calculation can end in one that is up to 0.1 eV per atom above the lowest.", "Without a U, r²SCAN can turn an insulating oxide or halide with moments into a metal.", "r²SCAN can give a metal moments that are too large, or that the real one lacks, and can choose the wrong order.", "The moment on Ce is the spin alone, without the orbital moment, which opposes the spin and is usually larger."], "structure": {"cell": {"a": 5.034}, "sites": [["Ce", "1a", 0, 0, 0], ["Ce", "3c", 0, 0.5, 0.5], ["O", "3d", 0.5, 0, 0], ["N", "1b", 0.5, 0.5, 0.5]], "relaxed_in": "r²SCAN", "before_relaxation": {"source": "a calculated one from the Alexandria database", "space_group": "Pm-3m", "cell": {"a": 4.993}, "sites": [["Ce", "1a", 0, 0, 0], ["Ce", "3c", 0, 0.5, 0.5], ["O", "3d", 0.5, 0, 0], ["N", "1b", 0.5, 0.5, 0.5]]}}, "values": {"formation_energy_eV_per_atom": -2.762, "energy_above_hull_meV_per_atom": 10, "cohesive_energy_eV_per_atom": 6.41, "band_gap_eV": 0.0, "states_at_fermi_level_per_eV_per_atom": 0.55, "unenhanced_sommerfeld_coefficient_mJ_per_K2_per_mol_of_atoms": 1.3, "density_g_per_cm3": 8.1, "volume_Å3_per_atom": 15.95, "magnetic_order": "antiferromagnetic", "kind_of_order_is_decided_in_this_method": true, "net_moment_μB_per_formula_unit": 0.0, "dimensions_of_bonding": 3, "is_polar": false, "nearest_neighbours_Å": {"Ce–N": 2.52, "Ce–O": 2.52}, "neighbours": {"Ce1": "6 O at 2.52 Å [CeO₆ octahedron]", "Ce2": "4 O at 2.52 Å and 2 N at 2.52 Å [CeO₄N₂ octahedron]", "O": "6 Ce at 2.52 Å", "N": "6 Ce at 2.52 Å"}, "shortest_distances_of_other_pairs_Å": {"Ce–Ce": 3.56}, "lowest_mixture_of_other_formulas": [{"formula": "Ce3O2N", "space_group": "Fddd", "share_of_atoms": 0.5, "formation_energy_eV_per_atom": -2.667, "structure_is_from": "Alexandria"}, {"formula": "Ce6O5N", "space_group": "C2/m", "share_of_atoms": 0.5, "formation_energy_eV_per_atom": -2.879, "structure_is_from": "Alexandria"}], "energy_above_that_mixture_meV_per_atom": 10}, "notes_on_the_results": {"notes": ["Through its 6 O, Ce1 shares edges with 12 Ce, and corners with 6 Ce (Ce–O–Ce 180°). Through its 4 O and 2 N, Ce2 shares edges with 12 Ce, and corners with 6 Ce (Ce–N/O–Ce 180°).", "The relaxed crystal is itself among the listed phases, one from Alexandria."]}, "run_times": {"relaxation_and_ground_state": ["The learned potential PET-MAD, first guess at the structure, which DFT may not use (8 atoms): 8 s on 4 vCPUs (AMD EPYC).", "r²SCAN single point (8 atoms, 5×5×5 k-mesh, spin-polarised): 69 s on 4 vCPUs (Intel Xeon).", "r²SCAN relaxation (8 atoms, 500 k-points, spin-polarised, 6 steps): 14 s on 16 vCPUs (Intel Xeon).", "r²SCAN single point, 8 runs (8 atoms): from 11 s (432 k-points, spin-polarised, light settings) to 45 s (686 k-points, spin-polarised) on 4 vCPUs (Intel Xeon), summing to 3.1 min.", "r²SCAN single point, 4 runs (16 atoms, spin-polarised): from 15 s (6×6×6 k-mesh, light settings) to 28 s (7×7×7 k-mesh) on 16 vCPUs (Intel Xeon), summing to 78 s.", "r²SCAN single point with band energies (16 atoms, 7×7×7 k-mesh, bands at 101 k-points, spin-polarised): 34 s on 16 vCPUs (Intel Xeon).", "Together these used 51 vCPU-minutes."]}}